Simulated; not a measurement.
{"material": "amorphous Ta₀.₇Lu₀.₃O₂.₂ on GaN", "family": "amorphous insulators on GaN and silicon carbide", "design": {"channel": "GaN", "host": "Ta", "guest": "Lu", "share": 0.3, "nitrogen": 0}, "what": "one periodic stack of amorphous Ta₀.₇Lu₀.₃O₂.₂ and GaN(0001), with two interfaces", "formula": "Ga120Lu9Ta21H18N120O75", "method": "Quenched from the melt with the learned potential PET-MAD, and partly relaxed in r²SCAN with the channel's inner planes held. The barriers use this stack's line-up, HSE06 edges for the channel, and dielectric-dependent PBE0 edges for the vibrating glass. The channel is two mirrored halves, whose backs are capped with hydrogen and face each other across a gap.", "check_against_measurements": {"summary": "Barriers for holes were compared with 18 photoemission values from three groups, mostly of simple oxides on GaN. A change of insulator within one group's values was 0.63 eV off, against 1.03 eV for predicting no change, but among the metal oxides alone it was hardly better than predicting no change. Barriers for electrons failed the same check (1.6 eV off, no better than no change), and oxynitrides, the interface's own dipole and the other properties are unchecked.", "properties": {"barrier for holes": {"bar": "missed, with an error in a change of 0.63 eV, where 0.5 was allowed and predicting no change gives 1.03", "least_change_taken_as_resolved": "0.65 eV"}}, "failed": {"barrier for electrons": "an error in a change of 1.63 eV, against a bar of 0.50 and 1.60 for predicting no change"}}, "known_limit": "Against 12 measured cases on GaN and SiC, ten of this method's conduction edges were within about 0.8 eV, as often high as low. MgO's was about 3 eV too low, and that of an oxide of Al and Ti 1.5 eV too high. So a change in the barrier for electrons between insulators was no better than predicting none.", "caveats": ["By our own rule, a cell is partly crystallised if its cations' strongest Bragg peak is over half a perfect crystal's. Glassy ones have 0.15 to 0.4 of it, and some lie between.", "The hybrid's gaps of these glasses can miss those of real films by about 2 eV either way. Silica's is 9.9 eV against a measured 8.9 (Afanas'ev and Stesmans, 2000), and MgO's barriers on GaN are 2.3 eV for holes and 0.1 for electrons, against a measured 1.2 and 2.8 (Supardan and colleagues, 2019)."], "against_photoemission": "This very pair wasn't compared. In the check's Ta₂O₅ on GaN, the insulator's conduction edge over the channel's valence edge is 0.78 eV above one group's measured value, and the barrier for holes is 0.44 eV above one group's measured value. This design may miss by another amount.", "quench_ps": 13.8, "partly_crystallised": false, "strongest_bragg_peak_of_the_cations": 0.244, "barriers_ev": {"electrons": 1.579, "holes": 0.925}, "r2scan_gap_at_one_k_point_ev": 2.075, "largest_force_left_ev_angstrom": 0.092, "structure_from_learned_potential": {"lattice_angstrom": [[9.567, 5.524, 0.0], [-9.567, 5.524, 0.0], [0.0, 0.0, 45.776]], "sites_fractional": [["Ga", 0.0107, 0.5104, 0.6126], ["Ga", 0.1706, 0.8382, 0.6139], ["Ga", 0.0036, 0.0085, 0.6125], ["Ga", 0.1746, 0.3399, 0.6121], ["Ga", 0.338, 0.6717, 0.6099], ["Ga", 0.3366, 0.1711, 0.6133], ["Ga", 0.5049, 0.5036, 0.6129], ["Ga", 0.6706, 0.8338, 0.6131], ["Ga", 0.5009, 0.0069, 0.6121], ["Ga", 0.6734, 0.3382, 0.6135], ["Ga", 0.8388, 0.6708, 0.614], ["Ga", 0.8339, 0.1681, 0.6118], ["N", 0.1723, 0.6749, 0.5974], ["N", 0.3355, 0.0057, 0.5984], ["N", 0.1722, 0.1733, 0.598], ["N", 0.3399, 0.5036, 0.5976], ["N", 0.5074, 0.8415, 0.5994], ["N", 0.5062, 0.3362, 0.5997], ["N", 0.6708, 0.6677, 0.599], ["N", 0.8336, 0.0024, 0.5988], ["N", 0.6711, 0.1721, 0.5983], ["N", 0.8393, 0.5046, 0.5996], ["N", 0.0011, 0.8383, 0.5995], ["N", 0.0034, 0.3365, 0.6], ["Ga", 0.167, 0.6682, 0.5556], ["Ga", 0.333, 0.0006, 0.5563], ["Ga", 0.1676, 0.1674, 0.556], ["Ga", 0.3343, 0.4999, 0.5556], ["Ga", 0.5017, 0.835, 0.5563], ["Ga", 0.5007, 0.3333, 0.5567], ["Ga", 0.6673, 0.6664, 0.5564], ["Ga", 0.8334, 1.0, 0.5562], ["Ga", 0.6672, 0.1676, 0.556], ["Ga", 0.8339, 0.5007, 0.5567], ["Ga", 0.0001, 0.8337, 0.5568], ["Ga", 0.0006, 0.3338, 0.5565], ["N", 0.0, 0.5, 0.5422], ["N", 0.1667, 0.8333, 0.5422], ["N", 0.0, 0.0, 0.5422], ["N", 0.1667, 0.3333, 0.5422], ["N", 0.3333, 0.6667, 0.5422], ["N", 0.3333, 0.1667, 0.5422], ["N", 0.5, 0.5, 0.5422], ["N", 0.6667, 0.8333, 0.5422], ["N", 0.5, 0.0, 0.5422], ["N", 0.6667, 0.3333, 0.5422], ["N", 0.8333, 0.6667, 0.5422], ["N", 0.8333, 0.1667, 0.5422], ["Ga", 0.0, 0.5, 0.4995], ["Ga", 0.1667, 0.8333, 0.4995], ["Ga", 0.0, 0.0, 0.4995], ["Ga", 0.1667, 0.3333, 0.4995], ["Ga", 0.3333, 0.6667, 0.4995], ["Ga", 0.3333, 0.1667, 0.4995], ["Ga", 0.5, 0.5, 0.4995], ["Ga", 0.6667, 0.8333, 0.4995], ["Ga", 0.5, 0.0, 0.4995], ["Ga", 0.6667, 0.3333, 0.4995], ["Ga", 0.8333, 0.6667, 0.4995], ["Ga", 0.8333, 0.1667, 0.4995], ["N", 0.1667, 0.6667, 0.4855], ["N", 0.3333, 1.0, 0.4855], ["N", 0.1667, 0.1667, 0.4855], ["N", 0.3333, 0.5, 0.4855], ["N", 0.5, 0.8333, 0.4855], ["N", 0.5, 0.3333, 0.4855], ["N", 0.6667, 0.6667, 0.4855], ["N", 0.8333, 1.0, 0.4855], ["N", 0.6667, 0.1667, 0.4855], ["N", 0.8333, 0.5, 0.4855], ["N", 0.0, 0.8333, 0.4855], ["N", 1.0, 0.3333, 0.4855], ["Ga", 0.1667, 0.6667, 0.4427], ["Ga", 0.3333, 1.0, 0.4427], ["Ga", 0.1667, 0.1667, 0.4427], ["Ga", 0.3333, 0.5, 0.4427], ["Ga", 0.5, 0.8333, 0.4427], ["Ga", 0.5, 0.3333, 0.4427], ["Ga", 0.6667, 0.6667, 0.4427], ["Ga", 0.8333, 1.0, 0.4427], ["Ga", 0.6667, 0.1667, 0.4427], ["Ga", 0.8333, 0.5, 0.4427], ["Ga", 0.0, 0.8333, 0.4427], ["Ga", 1.0, 0.3333, 0.4427], ["N", 0.0, 0.5, 0.4287], ["N", 0.1667, 0.8333, 0.4287], ["N", 0.0, 0.0, 0.4287], ["N", 0.1667, 0.3333, 0.4287], ["N", 0.3333, 0.6667, 0.4287], ["N", 0.3333, 0.1667, 0.4287], ["N", 0.5, 0.5, 0.4287], ["N", 0.6667, 0.8333, 0.4287], ["N", 0.5, 0.0, 0.4287], ["N", 0.6667, 0.3333, 0.4287], ["N", 0.8333, 0.6667, 0.4287], ["N", 0.8333, 0.1667, 0.4287], ["Ga", 0.0, 0.5, 0.386], ["Ga", 0.1667, 0.8333, 0.386], ["Ga", 0.0, 0.0, 0.386], ["Ga", 0.1667, 0.3333, 0.386], ["Ga", 0.3333, 0.6667, 0.386], ["Ga", 0.3333, 0.1667, 0.386], ["Ga", 0.5, 0.5, 0.386], ["Ga", 0.6667, 0.8333, 0.386], ["Ga", 0.5, 0.0, 0.386], ["Ga", 0.6667, 0.3333, 0.386], ["Ga", 0.8333, 0.6667, 0.386], ["Ga", 0.8333, 0.1667, 0.386], ["N", 0.1667, 0.6667, 0.372], ["N", 0.3333, 1.0, 0.372], ["N", 0.1667, 0.1667, 0.372], ["N", 0.3333, 0.5, 0.372], ["N", 0.5, 0.8333, 0.372], ["N", 0.5, 0.3333, 0.372], ["N", 0.6667, 0.6667, 0.372], ["N", 0.8333, 1.0, 0.372], ["N", 0.6667, 0.1667, 0.372], ["N", 0.8333, 0.5, 0.372], ["N", 0.0, 0.8333, 0.372], ["N", 1.0, 0.3333, 0.372], ["H", 0.3333, 1.0, 0.3497], ["H", 0.1667, 0.1667, 0.3497], ["H", 0.3333, 0.5, 0.3497], ["H", 0.5, 0.8333, 0.3497], ["H", 0.6667, 0.6667, 0.3497], ["H", 0.6667, 0.1667, 0.3497], ["H", 0.8333, 0.5, 0.3497], ["H", 0.0, 0.8333, 0.3497], ["H", 1.0, 0.3333, 0.3497], ["Ga", 0.9983, 0.4959, 0.001], ["Ga", 0.17, 0.8331, 0.9995], ["Ga", 0.995, 0.0013, 0.9996], ["Ga", 0.1629, 0.3269, 0.9948], ["Ga", 0.3322, 0.669, 0.0067], ["Ga", 0.3261, 0.1627, 0.9982], ["Ga", 0.4999, 0.4987, 0.006], ["Ga", 0.6661, 0.834, 0.0005], ["Ga", 0.5022, 0.0092, 0.0027], ["Ga", 0.6704, 0.3343, 0.999], ["Ga", 0.8358, 0.6668, 0.0001], ["Ga", 0.8284, 0.162, 0.9998], ["N", 0.1643, 0.6643, 0.0148], ["N", 0.3299, 0.0011, 0.0153], ["N", 0.1645, 0.1663, 0.0136], ["N", 0.3315, 0.4995, 0.0127], ["N", 0.4991, 0.8364, 0.014], ["N", 0.4972, 0.3295, 0.0123], ["N", 0.6665, 0.6658, 0.014], ["N", 0.8294, 0.9969, 0.0156], ["N", 0.6702, 0.1726, 0.0156], ["N", 0.8345, 0.5009, 0.0152], ["N", 0.0027, 0.8357, 0.0128], ["N", 0.0006, 0.3293, 0.0126], ["Ga", 0.1644, 0.6667, 0.0577], ["Ga", 0.3321, 0.0003, 0.057], ["Ga", 0.1663, 0.1664, 0.0559], ["Ga", 0.331, 0.4976, 0.0574], ["Ga", 0.5017, 0.8355, 0.0575], ["Ga", 0.4996, 0.3301, 0.0566], ["Ga", 0.6686, 0.6681, 0.0573], ["Ga", 0.8339, 0.0005, 0.0571], ["Ga", 0.6685, 0.1685, 0.0572], ["Ga", 0.8333, 0.4999, 0.0569], ["Ga", 0.001, 0.8346, 0.056], ["Ga", 0.0002, 0.3319, 0.0557], ["N", 0.0, 0.5, 0.0707], ["N", 0.1667, 0.8333, 0.0707], ["N", 0.0, 0.0, 0.0707], ["N", 0.1667, 0.3333, 0.0707], ["N", 0.3333, 0.6667, 0.0707], ["N", 0.3333, 0.1667, 0.0707], ["N", 0.5, 0.5, 0.0707], ["N", 0.6667, 0.8333, 0.0707], ["N", 0.5, 0.0, 0.0707], ["N", 0.6667, 0.3333, 0.0707], ["N", 0.8333, 0.6667, 0.0707], ["N", 0.8333, 0.1667, 0.0707], ["Ga", 0.0, 0.5, 0.1135], ["Ga", 0.1667, 0.8333, 0.1135], ["Ga", 0.0, 0.0, 0.1135], ["Ga", 0.1667, 0.3333, 0.1135], ["Ga", 0.3333, 0.6667, 0.1135], ["Ga", 0.3333, 0.1667, 0.1135], ["Ga", 0.5, 0.5, 0.1135], ["Ga", 0.6667, 0.8333, 0.1135], ["Ga", 0.5, 0.0, 0.1135], ["Ga", 0.6667, 0.3333, 0.1135], ["Ga", 0.8333, 0.6667, 0.1135], ["Ga", 0.8333, 0.1667, 0.1135], ["N", 0.1667, 0.6667, 0.1275], ["N", 0.3333, 1.0, 0.1275], ["N", 0.1667, 0.1667, 0.1275], ["N", 0.3333, 0.5, 0.1275], ["N", 0.5, 0.8333, 0.1275], ["N", 0.5, 0.3333, 0.1275], ["N", 0.6667, 0.6667, 0.1275], ["N", 0.8333, 1.0, 0.1275], ["N", 0.6667, 0.1667, 0.1275], ["N", 0.8333, 0.5, 0.1275], ["N", 0.0, 0.8333, 0.1275], ["N", 1.0, 0.3333, 0.1275], ["Ga", 0.1667, 0.6667, 0.1702], ["Ga", 0.3333, 1.0, 0.1702], ["Ga", 0.1667, 0.1667, 0.1702], ["Ga", 0.3333, 0.5, 0.1702], ["Ga", 0.5, 0.8333, 0.1702], ["Ga", 0.5, 0.3333, 0.1702], ["Ga", 0.6667, 0.6667, 0.1702], ["Ga", 0.8333, 1.0, 0.1702], ["Ga", 0.6667, 0.1667, 0.1702], ["Ga", 0.8333, 0.5, 0.1702], ["Ga", 0.0, 0.8333, 0.1702], ["Ga", 1.0, 0.3333, 0.1702], ["N", 0.0, 0.5, 0.1842], ["N", 0.1667, 0.8333, 0.1842], ["N", 0.0, 0.0, 0.1842], ["N", 0.1667, 0.3333, 0.1842], ["N", 0.3333, 0.6667, 0.1842], ["N", 0.3333, 0.1667, 0.1842], ["N", 0.5, 0.5, 0.1842], ["N", 0.6667, 0.8333, 0.1842], ["N", 0.5, 0.0, 0.1842], ["N", 0.6667, 0.3333, 0.1842], ["N", 0.8333, 0.6667, 0.1842], ["N", 0.8333, 0.1667, 0.1842], ["Ga", 0.0, 0.5, 0.2269], ["Ga", 0.1667, 0.8333, 0.2269], ["Ga", 0.0, 0.0, 0.2269], ["Ga", 0.1667, 0.3333, 0.2269], ["Ga", 0.3333, 0.6667, 0.2269], ["Ga", 0.3333, 0.1667, 0.2269], ["Ga", 0.5, 0.5, 0.2269], ["Ga", 0.6667, 0.8333, 0.2269], ["Ga", 0.5, 0.0, 0.2269], ["Ga", 0.6667, 0.3333, 0.2269], ["Ga", 0.8333, 0.6667, 0.2269], ["Ga", 0.8333, 0.1667, 0.2269], ["N", 0.1667, 0.6667, 0.2409], ["N", 0.3333, 1.0, 0.2409], ["N", 0.1667, 0.1667, 0.2409], ["N", 0.3333, 0.5, 0.2409], ["N", 0.5, 0.8333, 0.2409], ["N", 0.5, 0.3333, 0.2409], ["N", 0.6667, 0.6667, 0.2409], ["N", 0.8333, 1.0, 0.2409], ["N", 0.6667, 0.1667, 0.2409], ["N", 0.8333, 0.5, 0.2409], ["N", 0.0, 0.8333, 0.2409], ["N", 1.0, 0.3333, 0.2409], ["H", 0.3333, 1.0, 0.2632], ["H", 0.1667, 0.1667, 0.2632], ["H", 0.3333, 0.5, 0.2632], ["H", 0.5, 0.8333, 0.2632], ["H", 0.6667, 0.6667, 0.2632], ["H", 0.6667, 0.1667, 0.2632], ["H", 0.8333, 0.5, 0.2632], ["H", 0.0, 0.8333, 0.2632], ["H", 1.0, 0.3333, 0.2632], ["O", 0.6436, 0.7348, 0.8459], ["Ta", 0.3731, 0.8965, 0.7153], ["Ta", 0.1342, 0.3104, 0.7987], ["O", 0.7992, 0.4129, 0.9043], ["Ta", 0.8205, 0.5237, 0.8718], ["O", 0.813, 0.1582, 0.6544], ["O", 0.5592, 0.0161, 0.7045], ["O", 0.4915, 0.7211, 0.7972], ["O", 0.4086, 0.8474, 0.7504], ["Ta", 0.6633, 0.1908, 0.8308], ["O", 0.3336, 0.6563, 0.6489], ["O", 0.2272, 0.1999, 0.8232], ["O", 0.0413, 0.5358, 0.6521], ["O", 0.0475, 0.0384, 0.7485], ["O", 0.2532, 0.7859, 0.8191], ["Ta", 0.9203, 0.6667, 0.7523], ["O", 0.4782, 0.4494, 0.8184], ["Ta", 0.6682, 0.1663, 0.6748], ["O", 0.2669, 0.3029, 0.7734], ["O", 0.7693, 0.4844, 0.7585], ["O", 0.8754, 0.11, 0.7153], ["Ta", 0.2065, 0.5506, 0.678], ["O", 0.8679, 0.8757, 0.9159], ["Ta", 0.3463, 0.9967, 0.9412], ["O", 0.0193, 0.9316, 0.8089], ["O", 0.2421, 0.7703, 0.8813], ["O", 0.6606, 0.8247, 0.9609], ["O", 0.9957, 0.6339, 0.8536], ["O", 0.1843, 0.1989, 0.6999], ["Lu", 0.4756, 0.8776, 0.8773], ["O", 0.7468, 0.2878, 0.7091], ["Ta", 0.4015, 0.2636, 0.8037], ["O", 0.8343, 0.6559, 0.6551], ["O", 0.2949, 0.0539, 0.7844], ["O", 0.9753, 0.6721, 0.9093], ["O", 0.5016, 0.0591, 0.9653], ["Lu", 0.8079, 0.2027, 0.751], ["O", 0.4932, 0.2918, 0.7652], ["O", 0.8346, 0.7718, 0.7542], ["O", 0.0342, 0.4095, 0.6967], ["O", 0.0777, 0.4105, 0.8736], ["Ta", 0.8616, 0.5196, 0.9412], ["Lu", 0.8805, 0.4992, 0.6839], ["O", 0.2272, 0.8302, 0.9613], ["Ta", 0.354, 0.3566, 0.6777], ["O", 0.7263, 0.3938, 0.8431], ["Ta", 0.1798, 0.8934, 0.807], ["Ta", 0.8691, 0.9518, 0.7343], ["O", 0.7017, 0.3358, 0.6547], ["O", 0.0637, 0.7419, 0.7794], ["O", 0.0003, 0.507, 0.9609], ["O", 0.729, 0.6213, 0.8821], ["Ta", 0.9654, 0.2214, 0.8736], ["O", 0.4514, 0.3284, 0.7105], ["Ta", 0.5943, 0.4514, 0.7386], ["Lu", 0.5553, 0.774, 0.7545], ["O", 0.1814, 0.9707, 0.9128], ["Ta", 0.4731, 0.6176, 0.8287], ["O", 0.0095, 0.1945, 0.8292], ["Lu", 0.1429, 0.9966, 0.6763], ["Lu", 0.175, 0.6034, 0.8479], ["O", 0.7039, 0.377, 0.9604], ["Ta", 0.788, 0.976, 0.9377], ["O", 0.3251, 0.495, 0.6981], ["O", 0.9232, 0.8789, 0.6967], ["O", 0.513, 0.0544, 0.6512], ["O", 0.3001, 0.1346, 0.9576], ["O", 0.1754, 0.8635, 0.6523], ["O", 0.7832, 0.1113, 0.9619], ["O", 0.9235, 0.1522, 0.9125], ["O", 0.3864, 0.66, 0.8594], ["O", 0.8029, 0.215, 0.859], ["Ta", 0.1064, 0.8217, 0.8862], ["O", 0.9665, 0.0178, 0.9604], ["O", 0.991, 0.6611, 0.7168], ["O", 0.1895, 0.3188, 0.9568], ["O", 0.9615, 0.8514, 0.8665], ["O", 0.6915, 0.8088, 0.6526], ["O", 0.6739, 0.7949, 0.7138], ["O", 0.1172, 0.1612, 0.8792], ["O", 0.1922, 0.3659, 0.6532], ["Ta", 0.7741, 0.8211, 0.8797], ["O", 0.3219, 0.1939, 0.6534], ["O", 0.0056, 0.306, 0.7723], ["O", 0.1937, 0.9612, 0.8481], ["O", 0.7453, 0.9732, 0.7607], ["O", 0.5387, 0.5658, 0.7522], ["O", 0.4997, 0.4866, 0.6535], ["O", 0.276, 0.995, 0.716], ["O", 0.0154, 0.054, 0.651], ["O", 0.2633, 0.7182, 0.7001], ["O", 0.4431, 0.9948, 0.9087], ["Lu", 0.2664, 0.1611, 0.7409], ["O", 0.7085, 0.5607, 0.7051], ["O", 0.6584, 0.8889, 0.9005], ["Ta", 0.7501, 0.7348, 0.6819], ["Ta", 0.054, 0.0364, 0.8437], ["O", 0.4897, 0.1996, 0.8272], ["O", 0.2357, 0.4854, 0.8158], ["O", 0.5558, 0.0063, 0.8418], ["Lu", 0.0086, 0.2095, 0.6795], ["Lu", 0.1283, 0.1469, 0.9296], ["O", 0.7174, 0.1965, 0.7929], ["O", 0.8466, 0.6611, 0.9606], ["O", 0.8638, 0.9962, 0.8581]]}, "structure_after_r2scan": {"lattice_angstrom": [[9.567, 5.524, 0.0], [-9.567, 5.524, 0.0], [0.0, 0.0, 45.776]], "sites_fractional": [["Ga", 0.0083, 0.5081, 0.6127], ["Ga", 0.1689, 0.8357, 0.614], ["Ga", 0.0013, 0.0059, 0.6125], ["Ga", 0.172, 0.3369, 0.6121], ["Ga", 0.3357, 0.6689, 0.6102], ["Ga", 0.334, 0.1682, 0.6134], ["Ga", 0.5026, 0.5006, 0.6132], ["Ga", 0.6685, 0.831, 0.6131], ["Ga", 0.4989, 0.0042, 0.6118], ["Ga", 0.6715, 0.3355, 0.6135], ["Ga", 0.8365, 0.6679, 0.6143], ["Ga", 0.8316, 0.1653, 0.6118], ["N", 0.1705, 0.6725, 0.5975], ["N", 0.3336, 0.0036, 0.5984], ["N", 0.1701, 0.1708, 0.5981], ["N", 0.338, 0.501, 0.5979], ["N", 0.5052, 0.8386, 0.5994], ["N", 0.5043, 0.3338, 0.5998], ["N", 0.6687, 0.6649, 0.5991], ["N", 0.8314, 0.9999, 0.5987], ["N", 0.6693, 0.1699, 0.5983], ["N", 0.8372, 0.5022, 0.5996], ["N", 0.9992, 0.8358, 0.5996], ["N", 0.0013, 0.3342, 0.5999], ["Ga", 0.1668, 0.668, 0.5558], ["Ga", 0.3327, 0.0004, 0.5563], ["Ga", 0.1674, 0.1672, 0.5561], ["Ga", 0.3342, 0.4996, 0.5558], ["Ga", 0.5013, 0.8346, 0.5564], ["Ga", 0.5004, 0.3331, 0.5568], ["Ga", 0.6672, 0.666, 0.5565], ["Ga", 0.8331, 0.9997, 0.5562], ["Ga", 0.667, 0.1674, 0.556], ["Ga", 0.8337, 0.5006, 0.5568], ["Ga", 0.9998, 0.8333, 0.557], ["Ga", 0.0003, 0.3336, 0.5566], ["N", 0.0, 0.5, 0.5422], ["N", 0.1667, 0.8333, 0.5422], ["N", 0.0, 0.0, 0.5422], ["N", 0.1667, 0.3333, 0.5422], ["N", 0.3333, 0.6667, 0.5422], ["N", 0.3333, 0.1667, 0.5422], ["N", 0.5, 0.5, 0.5422], ["N", 0.6667, 0.8333, 0.5422], ["N", 0.5, 0.0, 0.5422], ["N", 0.6667, 0.3333, 0.5422], ["N", 0.8333, 0.6667, 0.5422], ["N", 0.8333, 0.1667, 0.5422], ["Ga", 0.0, 0.5, 0.4995], ["Ga", 0.1667, 0.8333, 0.4995], ["Ga", 0.0, 0.0, 0.4995], ["Ga", 0.1667, 0.3333, 0.4995], ["Ga", 0.3333, 0.6667, 0.4995], ["Ga", 0.3333, 0.1667, 0.4995], ["Ga", 0.5, 0.5, 0.4995], ["Ga", 0.6667, 0.8333, 0.4995], ["Ga", 0.5, 0.0, 0.4995], ["Ga", 0.6667, 0.3333, 0.4995], ["Ga", 0.8333, 0.6667, 0.4995], ["Ga", 0.8333, 0.1667, 0.4995], ["N", 0.1667, 0.6667, 0.4855], ["N", 0.3333, 1.0, 0.4855], ["N", 0.1667, 0.1667, 0.4855], ["N", 0.3333, 0.5, 0.4855], ["N", 0.5, 0.8333, 0.4855], ["N", 0.5, 0.3333, 0.4855], ["N", 0.6667, 0.6667, 0.4855], ["N", 0.8333, 1.0, 0.4855], ["N", 0.6667, 0.1667, 0.4855], ["N", 0.8333, 0.5, 0.4855], ["N", 0.0, 0.8333, 0.4855], ["N", 1.0, 0.3333, 0.4855], ["Ga", 0.1667, 0.6667, 0.4427], ["Ga", 0.3333, 1.0, 0.4427], ["Ga", 0.1667, 0.1667, 0.4427], ["Ga", 0.3333, 0.5, 0.4427], ["Ga", 0.5, 0.8333, 0.4427], ["Ga", 0.5, 0.3333, 0.4427], ["Ga", 0.6667, 0.6667, 0.4427], ["Ga", 0.8333, 1.0, 0.4427], ["Ga", 0.6667, 0.1667, 0.4427], ["Ga", 0.8333, 0.5, 0.4427], ["Ga", 0.0, 0.8333, 0.4427], ["Ga", 1.0, 0.3333, 0.4427], ["N", 0.0, 0.5, 0.4287], ["N", 0.1667, 0.8333, 0.4287], ["N", 0.0, 0.0, 0.4287], ["N", 0.1667, 0.3333, 0.4287], ["N", 0.3333, 0.6667, 0.4287], ["N", 0.3333, 0.1667, 0.4287], ["N", 0.5, 0.5, 0.4287], ["N", 0.6667, 0.8333, 0.4287], ["N", 0.5, 0.0, 0.4287], ["N", 0.6667, 0.3333, 0.4287], ["N", 0.8333, 0.6667, 0.4287], ["N", 0.8333, 0.1667, 0.4287], ["Ga", 0.0, 0.5, 0.386], ["Ga", 0.1667, 0.8333, 0.386], ["Ga", 0.0, 0.0, 0.386], ["Ga", 0.1667, 0.3333, 0.386], ["Ga", 0.3333, 0.6667, 0.386], ["Ga", 0.3333, 0.1667, 0.386], ["Ga", 0.5, 0.5, 0.386], ["Ga", 0.6667, 0.8333, 0.386], ["Ga", 0.5, 0.0, 0.386], ["Ga", 0.6667, 0.3333, 0.386], ["Ga", 0.8333, 0.6667, 0.386], ["Ga", 0.8333, 0.1667, 0.386], ["N", 0.1667, 0.6667, 0.372], ["N", 0.3333, 1.0, 0.372], ["N", 0.1667, 0.1667, 0.372], ["N", 0.3333, 0.5, 0.372], ["N", 0.5, 0.8333, 0.372], ["N", 0.5, 0.3333, 0.372], ["N", 0.6667, 0.6667, 0.372], ["N", 0.8333, 1.0, 0.372], ["N", 0.6667, 0.1667, 0.372], ["N", 0.8333, 0.5, 0.372], ["N", 0.0, 0.8333, 0.372], ["N", 1.0, 0.3333, 0.372], ["H", 0.3333, 1.0, 0.3497], ["H", 0.1667, 0.1667, 0.3497], ["H", 0.3333, 0.5, 0.3497], ["H", 0.5, 0.8333, 0.3497], ["H", 0.6667, 0.6667, 0.3497], ["H", 0.6667, 0.1667, 0.3497], ["H", 0.8333, 0.5, 0.3497], ["H", 0.0, 0.8333, 0.3497], ["H", 1.0, 0.3333, 0.3497], ["Ga", 0.9965, 0.494, 0.0005], ["Ga", 0.1684, 0.8315, 0.9991], ["Ga", 0.9925, 0.9989, 0.9991], ["Ga", 0.1613, 0.3246, 0.9947], ["Ga", 0.3314, 0.6679, 0.0061], ["Ga", 0.3248, 0.1611, 0.9981], ["Ga", 0.4994, 0.4983, 0.0055], ["Ga", 0.6645, 0.8325, 0.0006], ["Ga", 0.5011, 0.0062, 0.002], ["Ga", 0.6687, 0.3332, 0.9994], ["Ga", 0.8339, 0.6648, 0.9997], ["Ga", 0.8268, 0.1596, 0.9994], ["N", 0.1629, 0.6626, 0.0145], ["N", 0.3296, 0.9998, 0.0149], ["N", 0.1629, 0.1637, 0.0134], ["N", 0.3302, 0.498, 0.0126], ["N", 0.4979, 0.8346, 0.0144], ["N", 0.4956, 0.3288, 0.0125], ["N", 0.666, 0.6649, 0.0142], ["N", 0.8283, 0.9952, 0.0156], ["N", 0.6678, 0.1702, 0.0152], ["N", 0.8335, 0.4995, 0.0152], ["N", 0.001, 0.8335, 0.0125], ["N", 0.9989, 0.3276, 0.0125], ["Ga", 0.1642, 0.6664, 0.0574], ["Ga", 0.3322, 0.0003, 0.0567], ["Ga", 0.1659, 0.1659, 0.0557], ["Ga", 0.3309, 0.4976, 0.0572], ["Ga", 0.5014, 0.8353, 0.0574], ["Ga", 0.4993, 0.3301, 0.0565], ["Ga", 0.6686, 0.6679, 0.0572], ["Ga", 0.8338, 0.0003, 0.057], ["Ga", 0.668, 0.1679, 0.0569], ["Ga", 0.8333, 0.4999, 0.0568], ["Ga", 0.0007, 0.8344, 0.0557], ["Ga", 0.9997, 0.3316, 0.0555], ["N", 0.0, 0.5, 0.0707], ["N", 0.1667, 0.8333, 0.0707], ["N", 0.0, 0.0, 0.0707], ["N", 0.1667, 0.3333, 0.0707], ["N", 0.3333, 0.6667, 0.0707], ["N", 0.3333, 0.1667, 0.0707], ["N", 0.5, 0.5, 0.0707], ["N", 0.6667, 0.8333, 0.0707], ["N", 0.5, 0.0, 0.0707], ["N", 0.6667, 0.3333, 0.0707], ["N", 0.8333, 0.6667, 0.0707], ["N", 0.8333, 0.1667, 0.0707], ["Ga", 0.0, 0.5, 0.1135], ["Ga", 0.1667, 0.8333, 0.1135], ["Ga", 0.0, 0.0, 0.1135], ["Ga", 0.1667, 0.3333, 0.1135], ["Ga", 0.3333, 0.6667, 0.1135], ["Ga", 0.3333, 0.1667, 0.1135], ["Ga", 0.5, 0.5, 0.1135], ["Ga", 0.6667, 0.8333, 0.1135], ["Ga", 0.5, 0.0, 0.1135], ["Ga", 0.6667, 0.3333, 0.1135], ["Ga", 0.8333, 0.6667, 0.1135], ["Ga", 0.8333, 0.1667, 0.1135], ["N", 0.1667, 0.6667, 0.1275], ["N", 0.3333, 1.0, 0.1275], ["N", 0.1667, 0.1667, 0.1275], ["N", 0.3333, 0.5, 0.1275], ["N", 0.5, 0.8333, 0.1275], ["N", 0.5, 0.3333, 0.1275], ["N", 0.6667, 0.6667, 0.1275], ["N", 0.8333, 1.0, 0.1275], ["N", 0.6667, 0.1667, 0.1275], ["N", 0.8333, 0.5, 0.1275], ["N", 0.0, 0.8333, 0.1275], ["N", 1.0, 0.3333, 0.1275], ["Ga", 0.1667, 0.6667, 0.1702], ["Ga", 0.3333, 1.0, 0.1702], ["Ga", 0.1667, 0.1667, 0.1702], ["Ga", 0.3333, 0.5, 0.1702], ["Ga", 0.5, 0.8333, 0.1702], ["Ga", 0.5, 0.3333, 0.1702], ["Ga", 0.6667, 0.6667, 0.1702], ["Ga", 0.8333, 1.0, 0.1702], ["Ga", 0.6667, 0.1667, 0.1702], ["Ga", 0.8333, 0.5, 0.1702], ["Ga", 0.0, 0.8333, 0.1702], ["Ga", 1.0, 0.3333, 0.1702], ["N", 0.0, 0.5, 0.1842], ["N", 0.1667, 0.8333, 0.1842], ["N", 0.0, 0.0, 0.1842], ["N", 0.1667, 0.3333, 0.1842], ["N", 0.3333, 0.6667, 0.1842], ["N", 0.3333, 0.1667, 0.1842], ["N", 0.5, 0.5, 0.1842], ["N", 0.6667, 0.8333, 0.1842], ["N", 0.5, 0.0, 0.1842], ["N", 0.6667, 0.3333, 0.1842], ["N", 0.8333, 0.6667, 0.1842], ["N", 0.8333, 0.1667, 0.1842], ["Ga", 0.0, 0.5, 0.2269], ["Ga", 0.1667, 0.8333, 0.2269], ["Ga", 0.0, 0.0, 0.2269], ["Ga", 0.1667, 0.3333, 0.2269], ["Ga", 0.3333, 0.6667, 0.2269], ["Ga", 0.3333, 0.1667, 0.2269], ["Ga", 0.5, 0.5, 0.2269], ["Ga", 0.6667, 0.8333, 0.2269], ["Ga", 0.5, 0.0, 0.2269], ["Ga", 0.6667, 0.3333, 0.2269], ["Ga", 0.8333, 0.6667, 0.2269], ["Ga", 0.8333, 0.1667, 0.2269], ["N", 0.1667, 0.6667, 0.2409], ["N", 0.3333, 1.0, 0.2409], ["N", 0.1667, 0.1667, 0.2409], ["N", 0.3333, 0.5, 0.2409], ["N", 0.5, 0.8333, 0.2409], ["N", 0.5, 0.3333, 0.2409], ["N", 0.6667, 0.6667, 0.2409], ["N", 0.8333, 1.0, 0.2409], ["N", 0.6667, 0.1667, 0.2409], ["N", 0.8333, 0.5, 0.2409], ["N", 0.0, 0.8333, 0.2409], ["N", 1.0, 0.3333, 0.2409], ["H", 0.3333, 1.0, 0.2632], ["H", 0.1667, 0.1667, 0.2632], ["H", 0.3333, 0.5, 0.2632], ["H", 0.5, 0.8333, 0.2632], ["H", 0.6667, 0.6667, 0.2632], ["H", 0.6667, 0.1667, 0.2632], ["H", 0.8333, 0.5, 0.2632], ["H", 0.0, 0.8333, 0.2632], ["H", 1.0, 0.3333, 0.2632], ["O", 0.6301, 0.7279, 0.846], ["Ta", 0.3637, 0.8884, 0.715], ["Ta", 0.1216, 0.2987, 0.7992], ["O", 0.7849, 0.4015, 0.9046], ["Ta", 0.812, 0.5148, 0.8719], ["O", 0.8081, 0.152, 0.6541], ["O", 0.5505, 0.0086, 0.7043], ["O", 0.4773, 0.7086, 0.7971], ["O", 0.4005, 0.8418, 0.7502], ["Ta", 0.6482, 0.1765, 0.831], ["O", 0.3273, 0.6499, 0.649], ["O", 0.2132, 0.1895, 0.8235], ["O", 0.0356, 0.5306, 0.6522], ["O", 0.0388, 0.0299, 0.7484], ["O", 0.2439, 0.7774, 0.8201], ["Ta", 0.912, 0.6565, 0.753], ["O", 0.4653, 0.4404, 0.819], ["Ta", 0.662, 0.1583, 0.6747], ["O", 0.2548, 0.2917, 0.7742], ["O", 0.7597, 0.475, 0.7595], ["O", 0.865, 0.0983, 0.7152], ["Ta", 0.2002, 0.5426, 0.678], ["O", 0.8505, 0.8594, 0.9166], ["Ta", 0.3398, 0.992, 0.9406], ["O", 0.0078, 0.9202, 0.81], ["O", 0.2294, 0.758, 0.8825], ["O", 0.6497, 0.8152, 0.9614], ["O", 0.987, 0.6314, 0.8537], ["O", 0.1765, 0.1908, 0.7], ["Lu", 0.4622, 0.8672, 0.8775], ["O", 0.7371, 0.2795, 0.7092], ["Ta", 0.3898, 0.2546, 0.8041], ["O", 0.8275, 0.6488, 0.6552], ["O", 0.2834, 0.0441, 0.7855], ["O", 0.9605, 0.6597, 0.909], ["O", 0.4939, 0.0325, 0.9636], ["Lu", 0.7937, 0.1861, 0.751], ["O", 0.4807, 0.2822, 0.7658], ["O", 0.8269, 0.7624, 0.7544], ["O", 0.0259, 0.4014, 0.6962], ["O", 0.0549, 0.3997, 0.8738], ["Ta", 0.8503, 0.5089, 0.9411], ["Lu", 0.8729, 0.4908, 0.6844], ["O", 0.2154, 0.8253, 0.9606], ["Ta", 0.3473, 0.3484, 0.6779], ["O", 0.7252, 0.3831, 0.8432], ["Ta", 0.1691, 0.8832, 0.8078], ["Ta", 0.8608, 0.9399, 0.7342], ["O", 0.6965, 0.3285, 0.6546], ["O", 0.0543, 0.732, 0.7803], ["O", 0.9918, 0.4998, 0.9605], ["O", 0.715, 0.6085, 0.8808], ["Ta", 0.9495, 0.2095, 0.8738], ["O", 0.443, 0.3193, 0.7107], ["Ta", 0.5866, 0.4419, 0.739], ["Lu", 0.5445, 0.7639, 0.7544], ["O", 0.1676, 0.9607, 0.9135], ["Ta", 0.4593, 0.6074, 0.8288], ["O", 0.9962, 0.1844, 0.8303], ["Lu", 0.134, 0.987, 0.6767], ["Lu", 0.1623, 0.5929, 0.8482], ["O", 0.6936, 0.3643, 0.9605], ["Ta", 0.7765, 0.9643, 0.9373], ["O", 0.3185, 0.4869, 0.6983], ["O", 0.913, 0.8683, 0.6969], ["O", 0.5083, 0.0463, 0.6509], ["O", 0.3041, 0.1346, 0.9574], ["O", 0.1727, 0.8587, 0.6525], ["O", 0.7784, 0.1023, 0.9623], ["O", 0.9128, 0.1394, 0.9129], ["O", 0.3719, 0.648, 0.86], ["O", 0.7818, 0.1928, 0.8605], ["Ta", 0.0952, 0.8126, 0.8864], ["O", 0.9606, 0.0081, 0.9601], ["O", 0.9824, 0.651, 0.7174], ["O", 0.1839, 0.3119, 0.9568], ["O", 0.948, 0.8412, 0.8672], ["O", 0.6844, 0.8028, 0.6525], ["O", 0.6631, 0.7827, 0.7137], ["O", 0.1055, 0.1527, 0.8797], ["O", 0.1856, 0.3576, 0.6533], ["Ta", 0.7606, 0.8085, 0.8796], ["O", 0.3156, 0.1865, 0.6536], ["O", 0.9911, 0.2892, 0.7729], ["O", 0.1819, 0.951, 0.8495], ["O", 0.7347, 0.9609, 0.7605], ["O", 0.5298, 0.556, 0.7521], ["O", 0.4936, 0.4811, 0.6539], ["O", 0.2644, 0.9849, 0.7164], ["O", 0.0089, 0.046, 0.6512], ["O", 0.2555, 0.7083, 0.7003], ["O", 0.4312, 0.9963, 0.9069], ["Lu", 0.2584, 0.1529, 0.7411], ["O", 0.7006, 0.5511, 0.7053], ["O", 0.6459, 0.8797, 0.9011], ["Ta", 0.7384, 0.7243, 0.6817], ["Ta", 0.0422, 0.0266, 0.8444], ["O", 0.4809, 0.1952, 0.8283], ["O", 0.2209, 0.4747, 0.8161], ["O", 0.5367, 0.9913, 0.8411], ["Lu", 0.0013, 0.2016, 0.6799], ["Lu", 0.1189, 0.1388, 0.9291], ["O", 0.7034, 0.1817, 0.7933], ["O", 0.8322, 0.6493, 0.9604], ["O", 0.8515, 0.9847, 0.8587]]}, "definitions": "The barrier for holes is the channel's valence edge less the insulator's, and that for electrons is the insulator's conduction edge less the channel's. By our own rule, the glass's valence edge passes over one filled level for every 20 anions, which in oxides usually puts it 0.2 to 0.7 eV under the highest, and with nitrogen can put it further. Its conduction edge passes over up to as many empty levels that are spread over fewer than ten atoms.", "run_times": ["r²SCAN and HSE06 on the channel's crystal (4 atoms): 11 s on 16 vCPUs (Intel Xeon).", "melt, quench and vibrations of the glass with PET-MAD, 6 runs (96 atoms): 981 to 3,598 s each on 4 vCPUs (AMD EPYC, Intel Xeon).", "r²SCAN relaxation of the glass in the DFT code, 6 runs (96 atoms): 207 to 634 s each on 16 vCPUs (AMD EPYC, Intel Xeon).", "levels of the glass in the DFT code, once with HSE06 and twice with dielectric-dependent PBE0, 6 runs (96 atoms): 291 to 834 s each on 16 vCPUs (AMD EPYC, Intel Xeon).", "melt and quench of the insulator on the channel with PET-MAD, 10 runs (273 atoms): 952 to 2,759 s each on 16 vCPUs (AMD EPYC, Intel Xeon).", "r²SCAN relaxation of the stack in the DFT code, 10 runs (363 atoms): 328 to 867 s each on 16 vCPUs (Intel Xeon)."]}